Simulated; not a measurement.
{"formula": "LiTaO3", "space_group": "R3c", "property": "a dopant's or impurity's charge states, levels and formation energy", "of": {"defect": "Rh on Li's site"}, "series": ["Guests on Li's site in LiTaO3 (R3c)", "Rh on Li's site in different crystals"], "results": {"r²SCAN": {"method": {"name": "r²SCAN supercell at one k-point, searched from several starting structures in PBEsol, corrected for its size, and set against HSE06's band edges, with the energies of the states that are stable or nearly so from a larger supercell of 190 atoms", "program": "VASP 6.6.1 for the supercells and the alignment of the band edges, and our DFT code for the host's permittivities, gap in HSE06 and competing phases, with our own scripts for the search, the relaxations and the size correction", "known_error": "As it's run here, against 33 measured levels of 4d and 5d metals on a site (21 in Si or Ge), this method was 0.18 eV off on average, or 14% of the gap (35% at worst), and mostly too high, where guessing mid-gap is 26% off. Any that it didn't find in the gap (5) count as at its edge. That passed our mark. The tests of the method as it's run here weren't blind: the calculation, and our rules for which values count, were refined after results on those cases had been seen, though nothing was fitted to them. Formation energies were checked only for 8 interstitial 3d metals in Si, and were 0.43 eV (16%) from measured ones on average, and mostly too low.", "formation_energies": "They are VASP's, all lowered by 0.09 eV, which is our DFT code's difference from it on single points at a charge of +2, each with its own elements. That is because VASP's PAW files here are lighter. At a charge of +5 the shifted energy still lies about 0.11 eV above our DFT code's."}, "values": {"host_band_gap_in_HSE06_eV": 5.44, "stable_charges": [5, 4, 3, 2, 0, -2], "further_charges_may_be_stable": true, "transition_levels": [{"charges": "+5/+4", "above_valence_band_eV": 0.88, "below_conduction_band_eV": 4.55}, {"charges": "+4/+3", "above_valence_band_eV": 1.19, "below_conduction_band_eV": 4.25}, {"charges": "+3/+2", "above_valence_band_eV": 1.58, "below_conduction_band_eV": 3.86}, {"charges": "+2/0", "above_valence_band_eV": 3.77, "below_conduction_band_eV": 1.67}, {"charges": "0/-2", "above_valence_band_eV": 4.42, "below_conduction_band_eV": 1.02}], "formation_energy_with_fermi_level_at_valence_band_top_eV": {"+5": -8.97, "+4": -8.09, "+3": -6.9, "+2": -5.32, "+1": -1.52, "0": 2.21, "-1": 6.77, "-2": 11.04}, "formation_energy_with_fermi_level_in_mid_gap_eV": 0.12, "growth_for_these_energies": {"favours_the_defect": "most", "chemical_potentials_from_elements_at_0_K_eV": {"Rh": 0.0, "Li": -3.09}, "in_equilibrium_with": ["elemental Rh", "solid RhTaO₄ from our own calculations", "solid LiTa₃O₈ from the Materials Project"]}, "unpaired_electrons": {"+5": 3, "+4": 2, "+3": 1, "+2": 0, "0": 2, "-2": 0}, "capture_of_a_carrier": {"charge_before": 0, "captures": "hole", "zero_phonon_line_eV": 3.73, "relaxation_energy_eV": 1.26, "mean_phonon_energy_meV": 56, "huang_rhys_factor": 22.4, "classical_barrier_to_nonradiative_capture_eV": 1.21, "emission_peak_if_radiative_eV": 2.47, "emission_width_at_300_K_eV": 0.7}}, "bader_charges": {"method": "Bader's partition of r²SCAN's density in our DFT code, on VASP's structures and spins, in units of e. They are usually much smaller than formal charges.", "by_the_cell's_charge": {"+5": {"guest": 1.95, "atom_that_it_replaces": 0.91, "nearest_neighbours": [{"element": "O", "count": 6, "mean_charge": -1.06, "in_the_perfect_crystal": -1.32}]}, "+4": {"guest": 1.83, "atom_that_it_replaces": 0.91, "nearest_neighbours": [{"element": "O", "count": 6, "mean_charge": -1.13, "in_the_perfect_crystal": -1.32}]}, "+3": {"guest": 1.64, "atom_that_it_replaces": 0.91, "nearest_neighbours": [{"element": "O", "count": 6, "mean_charge": -1.18, "in_the_perfect_crystal": -1.32}]}, "+2": {"guest": 1.36, "atom_that_it_replaces": 0.91, "nearest_neighbours": [{"element": "O", "count": 6, "mean_charge": -1.22, "in_the_perfect_crystal": -1.32}]}, "0": {"guest": 0.75, "atom_that_it_replaces": 0.91, "nearest_neighbours": [{"element": "O", "count": 6, "mean_charge": -1.28, "in_the_perfect_crystal": -1.32}]}, "−2": {"guest": 0.02, "atom_that_it_replaces": 0.91, "nearest_neighbours": [{"element": "O", "count": 3, "mean_charge": -1.26, "in_the_perfect_crystal": -1.32}]}}}, "second_code": {"method": "Our DFT code repeated the stable states in r²SCAN as single points on VASP's structures and spins, with its own PAW files and its own energies of the elements. It then searched each for a lower electronic state, with the spin free and the atoms held. The structures, the band edges, any change in a larger supercell and any hydrogen-like estimate are taken from the first calculation, so those aren't checked.", "levels_above_valence_band": {"(+5/+4)": {"VASP_eV": 0.88, "dft_eV": 0.92, "difference_as_percent_of_the_gap": 0.6}, "(+4/+3)": {"VASP_eV": 1.19, "dft_eV": 1.22, "difference_as_percent_of_the_gap": 0.7}, "(+3/+2)": {"VASP_eV": 1.58, "dft_eV": 1.62, "difference_as_percent_of_the_gap": 0.8}, "(+2/0)": {"VASP_eV": 3.77, "dft_eV": 3.75, "difference_as_percent_of_the_gap": -0.3}, "(0/−2)": {"VASP_eV": 4.42, "dft_eV": 4.46, "difference_as_percent_of_the_gap": 0.9}}, "formation_energy_from_the_elements_in_mid_gap": {"VASP_eV": 3.29, "dft_eV": 3.21, "difference_as_percent": -2.7}, "search_by_charge": {"+5": "It found no state more than 0.05 eV lower.", "+4": "It found no state more than 0.05 eV lower.", "+3": "It found no state more than 0.05 eV lower.", "+2": "It found no state more than 0.05 eV lower.", "0": "It found no state more than 0.05 eV lower.", "−2": "It found no state more than 0.05 eV lower."}}, "g0w0": {"method": "Our DFT code ran G₀W₀ from r²SCAN, without spin–orbit coupling, on the host's own cell, with a k-mesh of 3×3×3, and on the defect's closed shells, with the supercell's 80 sites and one k-point. A closed shell's quasiparticle gives the level with the atoms held, and our own code corrects that for the cell's size, taking its charge as a point. VASP's energy of the relaxation that follows is added where an electron leaves, and subtracted where one arrives. A level that takes several electrons at once is the mean of its steps. These levels weren't converged in the cell's size or checked against measurements, and a d or f level can depend strongly on the functional from which G₀W₀ starts.", "host's_gap_eV": 5.8, "levels": {"(+3/+2)": {"r²SCAN's_level_as_percent_of_HSE06's_gap": 29, "doubt": "Our DFT code warned of this quasiparticle, or it mixes several of r²SCAN's orbitals.", "G₀W₀'s_level_above_its_valence_band_eV": 1.56, "as_percent_of_its_gap": 27, "steps": [{"from_charge": 2, "to_charge": 3, "G₀W₀'s_level_with_the_atoms_held_eV": 0.72, "r²SCAN's_relaxation_energy_eV": 0.87, "change_in_a_larger_supercell_eV": -0.04}]}}}}, "HSE06": {"method": {"name": "HSE06 supercell at one k-point, with the atoms relaxed from where r²SCAN left them after a search in PBEsol, and corrected for its size, with r²SCAN's changes of energy in a larger supercell of 190 atoms", "program": "Our DFT code, after the semilocal runs in VASP 6.6.1, with our own scripts for the search, the relaxations and the size correction", "known_error": "As it's run here, against 33 measured levels of 4d and 5d metals on a site (21 in Si or Ge), this method was 0.12 eV off on average, or 10% of the gap (32% at worst), and mostly too high, where guessing mid-gap is 26% off. Any that it didn't find in the gap (6) count as at its edge. That passed our mark. The tests of the method as it's run here weren't blind: the calculation, and our rules for which values count, were refined after results on those cases had been seen, though nothing was fitted to them."}, "values": {"host_band_gap_eV": 5.43, "stable_charges": [5, 4, 3, 2, 1, 0, -2], "further_charges_may_be_stable": true, "transition_levels": [{"charges": "+5/+4", "above_valence_band_eV": 0.61, "below_conduction_band_eV": 4.82}, {"charges": "+4/+3", "above_valence_band_eV": 0.93, "below_conduction_band_eV": 4.5}, {"charges": "+3/+2", "above_valence_band_eV": 1.38, "below_conduction_band_eV": 4.05}, {"charges": "+2/+1", "above_valence_band_eV": 3.78, "below_conduction_band_eV": 1.65}, {"charges": "+1/0", "above_valence_band_eV": 3.79, "below_conduction_band_eV": 1.63}, {"charges": "0/-2", "above_valence_band_eV": 4.63, "below_conduction_band_eV": 0.8}], "capture_of_a_carrier": {"charge_before": 1, "captures": "hole", "zero_phonon_line_eV": 3.78, "relaxation_energy_eV": 1.56, "mean_phonon_energy_meV": 58, "huang_rhys_factor": 26.9, "classical_barrier_to_nonradiative_capture_eV": 0.79, "emission_peak_if_radiative_eV": 2.22, "emission_width_at_300_K_eV": 0.79}}}, "DD-RSH-CAM": {"method": {"name": "DD-RSH-CAM supercell at one k-point, with the atoms relaxed from where r²SCAN left them after a search in PBEsol, and corrected for its size, with r²SCAN's changes of energy in a larger supercell of 190 atoms", "program": "Our DFT code, after the semilocal runs in VASP 6.6.1, with our own scripts for the search, the relaxations and the size correction", "known_error": "As it's run here, against 31 measured levels of 4d and 5d metals on a site (21 in Si or Ge), this method was 0.17 eV off on average, or 13% of the gap (32% at worst), and mostly too high, where guessing mid-gap is 25% off. Any that it didn't find in the gap (6) count as at its edge. That passed our mark. It gave no value for 2 more. The tests of the method as it's run here weren't blind: the calculation, and our rules for which values count, were refined after results on those cases had been seen, though nothing was fitted to them."}, "values": {"host_band_gap_eV": 6.54, "stable_charges": [5, 3, 2, 0, -2], "further_charges_may_be_stable": true, "transition_levels": [{"charges": "+5/+3", "above_valence_band_eV": 1.44, "below_conduction_band_eV": 5.1}, {"charges": "+3/+2", "above_valence_band_eV": 1.93, "below_conduction_band_eV": 4.61}, {"charges": "+2/0", "above_valence_band_eV": 4.39, "below_conduction_band_eV": 2.15}, {"charges": "0/-2", "above_valence_band_eV": 5.74, "below_conduction_band_eV": 0.8}]}}}, "formation_energy_from_the_elements_in_mid_gap": {"about": "The guest comes from its element at 0 K, and any atom that it replaces returns to its own, so no compound limits their chemical potentials. The Fermi level is in the middle of HSE06's gap, and each method has its own lowest charge there. The elements have r²SCAN's structures and magnetic orders in each method, but for weak moments and moves worth under 0.05 eV, and any change that r²SCAN found in a larger supercell is added in each. Unless it's noted otherwise, the r²SCAN and rev-vdW-DF2 values are VASP's, shifted by our DFT code's difference from it on single points in r²SCAN. The HSE06 value comes from the same code and supercells as its levels, with no dispersion forces. The rev-vdW-DF2 value comes from single points in VASP on r²SCAN's structures and spins, at each charge within 0.5 eV of the lowest in r²SCAN. HSE06's and rev-vdW-DF2's formation energies haven't been checked against measurements. HSE06's value rests on elemental Rh, and a hybrid is poorly suited to a metal with partly filled d bands.", "r²SCAN": {"program": "VASP, shifted towards our DFT code", "charge": 2, "energy_eV": 3.21}, "HSE06": {"program": "our DFT code", "charge": 2, "energy_eV": 2.64, "by_charge_with_fermi_level_at_valence_band_top_eV": {"+5": -5.7, "+4": -5.09, "+3": -4.16, "+2": -2.79, "+1": 0.99, "0": 4.78, "−2": 14.04}}, "rev-vdW-DF2": {"program": "VASP, shifted towards our DFT code", "charge": 2, "energy_eV": 3.45}, "agreement": {"on_the_sign": "they agree", "spread_eV": 0.81, "spread_as_percent_of_the_mean_size": 26}}, "explaining_quantities": {"about": "These are for the first supercell, and the charges that came out stable, except those whose energy is only an estimate. Each functional relaxes from the last one's structure, and stops once it's predicted to gain under 8 meV more (16 in r²SCAN, after its first step), so distances may be a few hundredths of an Å off its own minimum, or still the last one's. One k-point can split bonds that should be equal, by as much as 6% for a soft centre in a narrow gap, and so a splitting of that size doesn't show a real distortion. A guest's move off its site may be false too. Orbitals are Kohn–Sham ones at the supercell's one k-point, which misses the band edges, and count from that functional's own valence-band top with no correction for the cell's charge, so they aren't transition levels. The nearest atoms needn't all be bonded.", "host_band_edges_on_r²SCAN's_structure_with_the_mean_potentials_aligned": {"r²SCAN": {"valence_band_top_eV": 0.0, "conduction_band_bottom_eV": 4.33}, "HSE06": {"valence_band_top_eV": -0.72, "conduction_band_bottom_eV": 4.71}}, "host_static_permittivity_in_r²SCAN_principal_values": [34.2, 39.5, 39.5], "r²SCAN": {"moments_and_shares": "within VASP's atomic spheres", "nearest_atoms_of_the_replaced_atom_Å": {"O": [2.03, 2.03, 2.03, 2.27, 2.28, 2.28]}, "by_charge": {"+5": {"nearest_atoms_Å": {"O": [1.9, 1.91, 1.91, 1.98, 1.99, 1.99]}, "guest_off_its_site_Å": 0.26, "largest_move_of_a_host_atom_Å": 0.24, "the_cell's_moment_μB": 3, "moment_on_the_guest_μB": 1.3, "highest_filled_orbital": {"eV": -0.07, "percent_on_the_guest": 0}, "lowest_empty_orbital": {"eV": 0.68, "percent_on_the_guest": 47}}, "+4": {"nearest_atoms_Å": {"O": [1.89, 1.96, 1.98, 1.99, 2.03]}, "guest_off_its_site_Å": 0.26, "largest_move_of_a_host_atom_Å": 0.23, "the_cell's_moment_μB": 2, "moment_on_the_guest_μB": 1.07, "highest_filled_orbital": {"eV": 0.38, "percent_on_the_guest": 48}, "lowest_empty_orbital": {"eV": 0.88, "percent_on_the_guest": 56}}, "+3": {"nearest_atoms_Å": {"O": [1.96, 1.98, 2.08]}, "guest_off_its_site_Å": 0.26, "largest_move_of_a_host_atom_Å": 0.15, "the_cell's_moment_μB": 1, "moment_on_the_guest_μB": 0.66, "highest_filled_orbital": {"eV": 0.62, "percent_on_the_guest": 59}, "lowest_empty_orbital": {"eV": 1.21, "percent_on_the_guest": 64}}, "+2": {"nearest_atoms_Å": {"O": [2.08, 2.08, 2.08]}, "guest_off_its_site_Å": 0.3, "largest_move_of_a_host_atom_Å": 0.12, "the_cell's_moment_μB": 0, "highest_filled_orbital": {"eV": 0.96, "percent_on_the_guest": 68}, "lowest_empty_orbital": {"eV": 3.7, "percent_on_the_guest": 53}}, "0": {"nearest_atoms_Å": {"O": [2.24, 2.24, 2.25, 2.29, 2.29, 2.29]}, "guest_off_its_site_Å": 0.24, "largest_move_of_a_host_atom_Å": 0.2, "the_cell's_moment_μB": 2, "moment_on_the_guest_μB": 1.67, "highest_filled_orbital": {"eV": 2.55, "percent_on_the_guest": 67}, "lowest_empty_orbital": {"eV": 4.44, "percent_on_the_guest": 11}}, "-2": {"nearest_atoms_Å": {"O": [2.05, 2.47, 2.81], "Ta": [2.54, 2.77]}, "guest_off_its_site_Å": 0.97, "largest_move_of_a_host_atom_Å": 0.4, "the_cell's_moment_μB": 0, "highest_filled_orbital": {"eV": 2.68, "percent_on_the_guest": 71}, "lowest_empty_orbital": {"eV": 4.4, "percent_on_the_guest": 1}}}}, "HSE06": {"moments_and_shares": "Hirshfeld's and Voronoi's, in our DFT code", "nearest_atoms_of_the_replaced_atom_Å": {"O": [2.05, 2.28, 2.28, 2.29]}, "by_charge": {"+5": {"nearest_atoms_Å": {"O": [1.88, 1.88, 1.88, 1.97, 1.98, 1.98]}, "guest_off_its_site_Å": 0.28, "largest_move_of_a_host_atom_Å": 0.29, "the_cell's_moment_μB": 3, "moment_on_the_guest_μB": 1.23, "highest_filled_orbital": {"eV": -0.07, "percent_on_the_guest": 0}, "lowest_empty_orbital": {"eV": 1.81, "percent_on_the_guest": 37}}, "+4": {"nearest_atoms_Å": {"O": [1.86, 1.94, 1.97, 1.97, 2.0, 2.03]}, "guest_off_its_site_Å": 0.28, "largest_move_of_a_host_atom_Å": 0.28, "the_cell's_moment_μB": 2, "moment_on_the_guest_μB": 1.06, "highest_filled_orbital": {"eV": 0.17, "percent_on_the_guest": 28}, "lowest_empty_orbital": {"percent_on_the_guest": 49}}, "+3": {"nearest_atoms_Å": {"O": [1.94, 1.96, 1.99, 2.0, 2.0, 2.06]}, "guest_off_its_site_Å": 0.28, "largest_move_of_a_host_atom_Å": 0.19, "the_cell's_moment_μB": 1, "moment_on_the_guest_μB": 0.67, "highest_filled_orbital": {"eV": 0.37, "percent_on_the_guest": 41}, "lowest_empty_orbital": {"eV": 2.49, "percent_on_the_guest": 59}}, "+2": {"nearest_atoms_Å": {"O": [2.07, 2.07, 2.07]}, "guest_off_its_site_Å": 0.31, "largest_move_of_a_host_atom_Å": 0.12, "the_cell's_moment_μB": 0, "highest_filled_orbital": {"eV": 0.82, "percent_on_the_guest": 54}, "lowest_empty_orbital": {"eV": 5.1, "percent_on_the_guest": 34}}, "+1": {"nearest_atoms_Å": {"O": [2.06, 2.08, 2.09, 2.11, 2.27, 2.32]}, "guest_off_its_site_Å": 0.3, "largest_move_of_a_host_atom_Å": 0.21, "the_cell's_moment_μB": 1, "moment_on_the_guest_μB": 0.77, "highest_filled_orbital": {"eV": 2.42, "percent_on_the_guest": 55}, "lowest_empty_orbital": {"eV": 5.13, "percent_on_the_guest": 40}}, "0": {"nearest_atoms_Å": {"O": [2.25, 2.26, 2.26, 2.28, 2.28, 2.29], "Ta": [2.8]}, "guest_off_its_site_Å": 0.24, "largest_move_of_a_host_atom_Å": 0.18, "the_cell's_moment_μB": 2, "moment_on_the_guest_μB": 1.63, "highest_filled_orbital": {"eV": 2.49, "percent_on_the_guest": 59}, "lowest_empty_orbital": {"eV": 5.59, "percent_on_the_guest": 1}}, "-2": {"nearest_atoms_Å": {"O": [2.5, 2.82], "Ta": [2.53, 2.74]}, "guest_off_its_site_Å": 0.94, "largest_move_of_a_host_atom_Å": 0.41, "the_cell's_moment_μB": 0, "highest_filled_orbital": {"eV": 3.02, "percent_on_the_guest": 55}, "lowest_empty_orbital": {"eV": 5.56, "percent_on_the_guest": 1}}}}, "DD-RSH-CAM": {"moments_and_shares": "Hirshfeld's and Voronoi's, in our DFT code", "nearest_atoms_of_the_replaced_atom_Å": {"O": [2.06, 2.06, 2.06, 2.28, 2.29, 2.3]}, "by_charge": {"+5": {"nearest_atoms_Å": {"O": [1.9, 1.91, 1.91, 1.97, 1.97, 1.97]}, "guest_off_its_site_Å": 0.33, "largest_move_of_a_host_atom_Å": 0.29, "the_cell's_moment_μB": 3, "moment_on_the_guest_μB": 0.66, "highest_filled_orbital": {"eV": 0.06, "percent_on_the_guest": 18}, "lowest_empty_orbital": {"eV": 3.64, "percent_on_the_guest": 20}}, "+3": {"nearest_atoms_Å": {"O": [1.94, 1.94, 1.97, 1.98, 2.0, 2.06]}, "guest_off_its_site_Å": 0.3, "largest_move_of_a_host_atom_Å": 0.21, "the_cell's_moment_μB": 1, "moment_on_the_guest_μB": 0.75, "highest_filled_orbital": {"eV": 0.2, "percent_on_the_guest": 30}, "lowest_empty_orbital": {"eV": 3.9, "percent_on_the_guest": 63}}, "+2": {"nearest_atoms_Å": {"O": [2.0, 2.0, 2.08, 2.08, 2.09]}, "guest_off_its_site_Å": 0.33, "largest_move_of_a_host_atom_Å": 0.12, "the_cell's_moment_μB": 0, "highest_filled_orbital": {"eV": 0.58, "percent_on_the_guest": 46}, "lowest_empty_orbital": {"eV": 6.38, "percent_on_the_guest": 24}}, "0": {"nearest_atoms_Å": {"O": [2.27, 2.27, 2.27, 2.29, 2.29, 2.3], "Ta": [2.84]}, "guest_off_its_site_Å": 0.21, "largest_move_of_a_host_atom_Å": 0.16, "the_cell's_moment_μB": 2, "moment_on_the_guest_μB": 1.71, "highest_filled_orbital": {"eV": 2.24, "percent_on_the_guest": 71}, "lowest_empty_orbital": {"eV": 6.73, "percent_on_the_guest": 0}}, "-2": {"nearest_atoms_Å": {"O": [2.03, 2.59, 2.8], "Ta": [2.5, 2.61]}, "guest_off_its_site_Å": 0.89, "largest_move_of_a_host_atom_Å": 0.34, "the_cell's_moment_μB": 0, "highest_filled_orbital": {"eV": 3.61, "percent_on_the_guest": 58}, "lowest_empty_orbital": {"eV": 6.75, "percent_on_the_guest": 1}}}}}, "structure": {"host": {"relaxed_in": "r²SCAN", "relaxed_by": "our DFT code", "cell": {"a": 5.137, "c": 13.801}, "sites": [["Li", "6a", 0, 0, 0], ["Ta", "6a", 0, 0, 0.2171], ["O", "18b", 0.0471, 0.3436, 0.286]], "starting_structure": "a measured one from the Crystallography Open Database"}, "defect_in_r²SCAN": {"supercell_vectors_Å": [[5.137, -8.898, 0.0], [-5.137, -8.898, 0.0], [-5.137, -2.966, -9.201]], "the_16_nearest_atoms_from_the_guest_by_charge_Å": {"+5": [["O", 1.69, 0.01, -0.87], ["O", -0.85, 1.47, -0.86], ["O", -0.85, -1.47, -0.87], ["O", 0.61, -1.36, 1.3], ["O", -1.49, 0.16, 1.31], ["O", 0.88, 1.21, 1.3], ["Ta", 0.0, 0.01, 2.91], ["Ta", -0.02, -3.14, 0.4], ["Ta", 2.72, 1.56, 0.41], ["Ta", -2.71, 1.59, 0.41], ["O", -3.15, 0.09, -0.91], ["O", 1.51, -2.77, -0.91], ["O", 1.65, 2.7, -0.91], ["Li", -2.59, -1.51, 1.98], ["Li", 2.62, -1.5, 1.97], ["Li", 0.0, 3.02, 1.97]], "+4": [["O", -0.82, -1.46, -0.87], ["O", -0.85, 1.54, -0.87], ["O", 0.9, 1.21, 1.28], ["O", -1.48, 0.17, 1.32], ["O", 0.66, -1.38, 1.32], ["O", 1.82, 0.04, -0.9], ["Ta", 0.03, -0.01, 2.9], ["Ta", -2.66, 1.6, 0.39], ["Ta", 0.03, -3.12, 0.42], ["Ta", 2.74, 1.52, 0.38], ["O", -3.13, 0.09, -0.92], ["O", 1.54, -2.79, -0.92], ["O", 1.69, 2.75, -0.91], ["Li", 0.04, 3.0, 1.94], ["Ta", 2.61, -1.53, -1.92], ["Li", 2.63, -1.49, 1.95]], "+3": [["O", -0.86, 1.52, -0.88], ["O", 0.9, 1.2, 1.3], ["O", 0.66, -1.39, 1.3], ["O", -0.86, -1.6, -0.88], ["O", -1.52, 0.12, 1.34], ["O", 1.86, 0.01, -0.92], ["Ta", 0.01, -0.04, 2.87], ["Ta", -2.65, 1.53, 0.41], ["Ta", 2.72, 1.48, 0.38], ["Ta", 0.0, -3.11, 0.39], ["O", -3.16, 0.06, -0.93], ["O", 1.69, 2.72, -0.92], ["O", 1.56, -2.84, -0.92], ["Ta", -2.6, -1.49, -1.91], ["Ta", 0.1, 3.01, -1.94], ["Ta", 2.6, -1.57, -1.91]], "+2": [["O", 0.67, -1.41, 1.31], ["O", 0.88, 1.29, 1.31], ["O", -1.56, 0.12, 1.31], ["O", 1.85, 0.02, -0.95], ["O", -0.91, -1.61, -0.94], ["O", -0.95, 1.59, -0.95], ["Ta", 0.0, 0.0, 2.8], ["Ta", 2.65, 1.51, 0.36], ["Ta", -0.02, -3.05, 0.36], ["Ta", -2.64, 1.54, 0.36], ["O", -3.21, 0.07, -0.98], ["O", 1.54, -2.82, -0.97], ["O", 1.66, 2.75, -0.97], ["Ta", 0.03, 2.99, -1.94], ["Ta", 2.57, -1.53, -1.94], ["Ta", -2.61, -1.47, -1.94]], "0": [["O", 2.02, 0.08, -0.96], ["O", -0.97, -1.78, -0.95], ["O", -1.09, 1.72, -0.95], ["O", 0.74, -1.52, 1.54], ["O", 0.93, 1.41, 1.54], ["O", -1.7, 0.13, 1.53], ["Ta", -0.02, 0.0, 2.8], ["Ta", 2.53, 1.5, 0.44], ["Ta", 0.0, -2.95, 0.45], ["Ta", -2.6, 1.47, 0.45], ["O", 1.56, -2.8, -0.89], ["O", 1.61, 2.77, -0.88], ["O", -3.23, 0.04, -0.89], ["Ta", 2.58, -1.51, -1.89], ["Ta", -0.01, 3.0, -1.88], ["Ta", -2.62, -1.49, -1.89]], "-2": [["O", -1.56, 1.32, 0.09], ["O", 1.97, -0.54, 0.21], ["O", -1.2, -2.15, 0.14], ["Ta", -0.15, 2.4, -0.81], ["Ta", 2.14, 1.07, 1.39], ["O", 0.58, 1.29, -2.43], ["O", 0.64, 0.93, 2.6], ["O", -1.95, -0.62, -2.13], ["Ta", -0.21, -0.4, -2.92], ["O", 1.55, 2.55, 0.14], ["O", 0.81, -1.91, -2.27], ["Li", 2.42, 1.06, -1.6], ["O", 0.41, -1.88, 2.49], ["O", -1.91, -0.28, 2.56], ["Ta", 2.34, -2.06, -0.9], ["Li", -2.86, 1.1, -1.46]]}}}, "notes": {"on all the methods": ["Charges from +5 to −2 were calculated, in a supercell of 80 atoms whose images lie 10.3 Å apart. There, at one mean-value k-point, away from Γ, VASP relaxed 143 defect structures with PBEsol, and then, with r²SCAN, the best at each charge that the defect held. A relaxation stops, often at its first step in the second functional, once it is predicted to gain under 4 meV more in the first or 8 meV in the second (16 after its first step), and that gain is counted. One that runs out of steps may have up to 50 meV left. The size correction (after Kumagai and Oba) uses a static permittivity of 34 to 39 by axis. Of the structures in PBEsol, 72 began from random distortions, at charges of +5, +4, +3, +2, +1, 0, −1 and −2. Where PBEsol left other forms near the best there, the lowest few were relaxed in r²SCAN too. Last, eleven in PBEsol began from the best structure of a nearby charge. That stage found no clearly lower state that is counted. Since the first supercell's size can decide between close structures, two more of them, at charges of +5 and +4, were relaxed in r²SCAN in a larger one too. For the charge +5 such a structure lies 0.30 eV (5% of HSE06's gap) below the earlier choice there, and 0.16 eV above it in the first supercell. It takes that one's place in both cells. For the charge +4 such a structure lies 0.35 eV (7% of HSE06's gap) below the earlier choice there, and 0.03 eV below it in the first supercell. It takes that one's place in both cells. A structure that was replaced didn't go on to the hybrids, in which it could be the lower.", "Only the nearest neighbours are listed, so longer bonds may be left out.", "Every value leaves out spin–orbit coupling, which in r²SCAN narrows the host's gap by 0.12 eV (3%).", "The host was relaxed with its symmetry kept. On a coarser k-mesh that both codes took, VASP's gap with the supercell's PAW files differs from our DFT code's in HSE06 by −0.098 eV (−1.8%), and in DD-RSH-CAM by −0.198 eV (−3.0%). The conduction-band bottom is set by our DFT code's gap, so depths below it from VASP's cells would change by as much against VASP's own.", "DD-RSH-CAM's share of exact exchange comes from the electronic permittivity in r²SCAN, and wasn't made self-consistent. Fitted to the screening in the random-phase approximation on r²SCAN's bands, its inverse range is 1.42 Å⁻¹.", "The search can still miss a lower structure. In 91 settled defects of a random sample, twelve further random starting structures at each charge that they held lowered the least energy at some Fermi level by over 0.1 eV in 11, in r²SCAN's first supercell. The median of those falls was 0.4 eV (17% of the gap), and the largest 1.9 eV. Counting unstable charges too, 27 of 424 states fell by over 0.1 eV. This record's values include no such further random structures.", "To scale any error here, 0.1 eV is 1.8% of this crystal's gap in HSE06. The tests and other runs of ours that the methods' notes cite mostly used earlier builds of the programs."], "on r²SCAN": ["Aligned by the mean electrostatic potential, HSE06's valence-band top lies 0.72 eV below r²SCAN's, and its conduction-band bottom 0.38 eV above r²SCAN's, whose gap is 4.33 eV with the supercell's settings. Unless it is said below, a deep level stays put while those edges move, so its depth changes by that edge's shift.", "With r²SCAN, VASP also relaxed the states that are stable or nearly so in a larger supercell, of 190 atoms whose images lie 13.7 Å apart, and corrected them likewise. That changed their energies by +0.04 eV at +5, +0.02 eV at +4, −0.01 eV at +3, −0.05 eV at +2, −0.01 eV at +1, −0.03 eV at 0, −0.07 eV at −1 and −0.04 eV at −2. The results include those changes, while the structures and the relaxation that follows a capture are the first cell's. Any other charge takes the change of the nearest one that was repeated, or of that one's earlier structure where the larger cell chose another. Counting from the valence-band top, and with the structures that the larger cell chose, the first cell alone gave (+5/+4) at 0.90 eV; (+4/+3) at 1.22 eV; (+3/+2) at 1.62 eV; (+2/0) at 3.76 eV; (0/−2) at 4.42 eV.", "The level (+2/0) takes more than one electron at once, but there the charge +1 lies 0.04 eV higher, so near that a negative U isn't shown. The level (0/−2) takes more than one electron at once (negative U), and there the charge −1 lies 0.14 eV higher.", "At a charge of 0 the defect can capture a hole from the valence-band top, which frees 3.73 eV. The atoms then move, by 2.3 amu^½ Å in mass-weighted distance, and give 1.26 eV to phonons, so the emission peaks at 2.47 eV. Of that relaxation, 0.37 eV is the correction for the cell's size, mostly for the ions' polarisation beyond it. The motion and its forces are only those within the cell. By the forces that set off that motion, the phonons' mean energy is 56 meV, and so the Huang–Rhys factor is 22. That makes the band 0.63 eV wide at half its height in the cold, and 0.70 eV at 300 K. The two states' parabolas cross 1.2 eV up, which is the classical barrier to capture without light. Any error in HSE06's gap passes into these energies. This capture is at the level (+1/0), 3.73 eV above the valence-band top and 1.71 eV below the conduction-band bottom. That isn't among the levels above, since the state at a charge of +1 misses being stable by 0.04 eV where it comes nearest. Stiff modes rule the phonons' mean energy, so the Huang–Rhys factor is a lower bound. This isn't the light of a transition within Rh's own d or f shells, which wasn't calculated. The hole is taken from its band's edge, though by this method it first traps itself in this crystal, by 0.79 eV, which would lower the zero-phonon line by as much. In our tests of an earlier version of this method in GaN, emission peaks were 0.15 to 0.9 eV too low, or 4 to 26% of its gap.", "Where Rh has a partly filled d or f shell, its levels are less sure, since r²SCAN misplaces such a shell. At a charge of +5 the correction for the cell's size is 2.1 eV. It takes the charge as a point, and hasn't been tested here at so high a charge, so what rests on that state is less sure than usual. The search stops at a charge of +5, though the defect may have more electrons to lose. So a level may be missing, and the formation energy too high where the Fermi level is low. Runs beyond it were made, but some didn't settle or moved atoms too far out for this cell.", "O₂ is taken as no richer than at 1000 K and 1 bar, and all else is at 0 K. With the Fermi level less than 2.66 eV above the valence-band top its energy is below zero, so it would form until it had pushed the Fermi level back.", "The size correction reaches 2.1 eV in the first supercell, so the energy at a charge of +5 is less sure. By this method, the last hole at a charge of +5 is bound hardly more deeply, if at all, than one that traps itself in the perfect crystal, which gains 0.79 eV with its self-interaction avoided. So it may belong or pass to the host, and that charge may not be stable. Its structure at a charge of −2 isn't described here, and may differ by bonds that are broken or made. In such a compound of Ta, HSE06's gap may be too wide as well as too narrow, and the levels' depths err with it. The edges' error also passes into the formation energies of charged states, and of those with a shallow or localised carrier.", "The chemical potentials rest on energies at 0 K in r²SCAN, by our DFT code, of the elements, the host and any competing phases, each relaxed within its symmetry and searched for lower magnetic states in small cells. Those phases were picked from lists of known and predicted crystals by earlier calculations and learned potentials' estimates, so one may have been missed. Unmeasured cells that seem to be only the host with a little of the guest weren't counted.", "The potentials depend on a compound of which our lists have no measured structure. If it isn't really so stable, the defect would usually cost less."], "on HSE06": ["Our DFT code then relaxed the perfect cell and nine of the defect's structures in HSE06, on the same lattice. The perfect cell's atoms moved by up to 0.02 Å, which gained 0.08 eV, and the defect's structures were given the same moves beforehand. The valence-band top and the gap of 5.43 eV are HSE06's by our DFT code for the crystal's own cell, whose atoms were relaxed likewise, but on a k-mesh and with its symmetry kept. That narrowed the gap by 0.01 eV.", "At each structure's end our DFT code searched for a lower electronic state, with the net spin free. The atoms were held in that search, so it can miss a state that is lower only once they have moved. For the states that count it found none more than 0.03 eV lower.", "With r²SCAN, VASP also relaxed the states that are stable or nearly so in a larger supercell, of 190 atoms whose images lie 13.7 Å apart, and corrected them likewise. That changed their energies by +0.04 eV at +5, +0.02 eV at +4, −0.01 eV at +3, −0.05 eV at +2, −0.01 eV at +1, −0.03 eV at 0, −0.07 eV at −1 and −0.04 eV at −2. HSE06 wasn't run in that cell, and its energies at those charges are given the same changes. Any other charge takes the change of the nearest one that was repeated, or of that one's earlier structure where the larger cell chose another.", "As the Fermi level rises through the gap, the defect's charge goes from +5 to +4, then +3, then +2, then +1, then 0, then −2. (+5/+4) lies 0.61 eV above the valence-band top and 4.82 eV below the conduction-band bottom. (+4/+3) lies 0.93 eV above the valence-band top and 4.50 eV below the conduction-band bottom. (+3/+2) lies 1.38 eV above the valence-band top and 4.05 eV below the conduction-band bottom. (+2/+1) lies 3.78 eV above the valence-band top and 1.65 eV below the conduction-band bottom. (+1/0) lies 3.79 eV above the valence-band top and 1.63 eV below the conduction-band bottom. (0/−2) lies 4.63 eV above the valence-band top and 0.80 eV below the conduction-band bottom. It takes more than one electron at once, but there the charge −1 lies 0.07 eV higher, so near that a negative U isn't shown.", "Counting from the valence-band top, the study from r²SCAN's energies, in HSE06's gap of 5.44 eV on r²SCAN's structure, has (+5/+4) at 0.88 eV; (+4/+3) at 1.19 eV; (+3/+2) at 1.58 eV; (+2/0) at 3.77 eV; (0/−2) at 4.42 eV.", "At a charge of +3, with one unpaired electron and 66% of the atoms' spin on one Rh, it has 6 O at 1.94 to 2.06 Å, where Li had 6 O at 2.05 to 2.29 Å, and lies 0.3 Å off the site. At a charge of +1, with one unpaired electron and 77% of the atoms' spin on one Rh, it has 6 O at 2.06 to 2.32 Å, where Li had 6 O at 2.05 to 2.29 Å, and lies 0.3 Å off the site. At a charge of +4, with two unpaired electrons and 53% of the atoms' spin on one Rh, it has 6 O at 1.86 to 2.03 Å, where Li had 6 O at 2.05 to 2.29 Å, and lies 0.3 Å off the site. At a charge of 0, with two unpaired electrons and 80% of the atoms' spin on one Rh, it has 6 O at 2.25 to 2.29 Å, where Li had 6 O at 2.05 to 2.29 Å.", "The defect's own relaxation in HSE06 gained 0.12 eV at +5, 0.10 eV at +4, 0.07 eV at +3, 0.04 eV at +2, 0.02 eV at +1, 0.02 eV at 0, 0.03 eV at −1 and 0.05 eV at −2.", "At a charge of +1 the defect can capture a hole from the valence-band top, which frees 3.78 eV. The atoms then move, by 2.4 amu^½ Å in mass-weighted distance, and give 1.56 eV to phonons, so the emission peaks at 2.22 eV. Of that relaxation, 0.40 eV is the correction for the cell's size, mostly for the ions' polarisation beyond it. The motion and its forces are only those within the cell. By the forces that set off that motion, the phonons' mean energy is 58 meV, and so the Huang–Rhys factor is 27. That makes the band 0.71 eV wide at half its height in the cold, and 0.79 eV at 300 K. The two states' parabolas cross 0.79 eV up, which is the classical barrier to capture without light. Any error in HSE06's gap passes into these energies. Stiff modes rule the phonons' mean energy, so the Huang–Rhys factor is a lower bound. This isn't the light of a transition within Rh's own d or f shells, which wasn't calculated. This hybrid's light, as it's calculated here, wasn't checked against measurement.", "Where Rh has a partly filled d or f shell, its levels are less sure, since its starting structures and spins come from semilocal functionals, and a hybrid too can misplace such a shell. At a charge of +5 the correction for the cell's size is 0.9 eV. It takes the charge as a point, and hasn't been tested here at so high a charge, so what rests on that state is less sure than usual. The search stops at a charge of +5, though the defect may have more electrons to lose. So a level may be missing where the Fermi level is low. Runs beyond it were made, but some didn't settle or moved atoms too far out for this cell.", "The charge +1 is stable by only 0.01 eV, which is within this method's error, so it may not be stable at all. In the study in r²SCAN, the last hole at a charge of +5 is bound hardly more deeply, if at all, than one that traps itself in the perfect crystal, which gains 0.79 eV with its self-interaction avoided. So it may belong or pass to the host, and that charge may not be stable. In such a compound of Ta, HSE06's gap may be too wide as well as too narrow, and the levels' depths err with it.", "The search can miss holes that are trapped on separate anions, and the hybrid was given a further start for them only where its notes say so, on one choice of atoms. So a state with several holes may lie lower than any here, by some tenths of an eV or more, which would move or add levels on the valence band's side."], "on DD-RSH-CAM": ["Our DFT code then relaxed the perfect cell and nine of the defect's structures in DD-RSH-CAM, on the same lattice. The perfect cell's atoms moved by up to 0.04 Å, which gained 0.30 eV, and the defect's structures were given the same moves beforehand. The valence-band top and the gap of 6.54 eV are DD-RSH-CAM's by our DFT code for the crystal's own cell, whose atoms were relaxed likewise, but on a k-mesh and with its symmetry kept. That narrowed the gap by 0.01 eV. DD-RSH-CAM's share of exact exchange falls from 100% at short range to 22% at long range, which is the inverse of the crystal's electronic permittivity, and is half way between at 0.3 Å. Where a band edge is made of d levels whose shell isn't full, DD-RSH-CAM's gap can be far too wide: by 1 to 3 eV in the monoxides from MnO to NiO (Liu et al., 2020, J. Phys.: Condens. Matter 32, 015502). In our tests it is 0.7 eV too wide in TiO₂, whose shell is empty, and in LiCoO₂, whose cobalt has no moment, it is 6.5 eV where HSE06 gives 4.2.", "At each structure's end our DFT code searched for a lower electronic state, with the net spin free. The atoms were held in that search, so it can miss a state that is lower only once they have moved. For the states that count it found none more than 0.03 eV lower.", "With r²SCAN, VASP also relaxed the states that are stable or nearly so in a larger supercell, of 190 atoms whose images lie 13.7 Å apart, and corrected them likewise. That changed their energies by +0.04 eV at +5, +0.02 eV at +4, −0.01 eV at +3, −0.05 eV at +2, −0.01 eV at +1, −0.03 eV at 0, −0.07 eV at −1 and −0.04 eV at −2. DD-RSH-CAM wasn't run in that cell, and its energies at those charges are given the same changes. Any other charge takes the change of the nearest one that was repeated, or of that one's earlier structure where the larger cell chose another.", "As the Fermi level rises through the gap, the defect's charge goes from +5 to +3, then +2, then 0, then −2. (+5/+3) lies 1.44 eV above the valence-band top and 5.10 eV below the conduction-band bottom. It takes more than one electron at once, but there the charge +4 lies 0.02 eV higher, so near that a negative U isn't shown. (+3/+2) lies 1.93 eV above the valence-band top and 4.61 eV below the conduction-band bottom. (+2/0) lies 4.39 eV above the valence-band top and 2.15 eV below the conduction-band bottom. It takes more than one electron at once, but there the charge +1 lies 0.01 eV higher, so near that a negative U isn't shown. (0/−2) lies 5.74 eV above the valence-band top and 0.80 eV below the conduction-band bottom. It takes more than one electron at once, but there the charge −1 lies 0.09 eV higher, so near that a negative U isn't shown.", "Counting from the valence-band top, the study from r²SCAN's energies, in HSE06's gap of 5.4 eV, has (+5/+4) at 0.88 eV; (+4/+3) at 1.19 eV; (+3/+2) at 1.58 eV; (+2/0) at 3.77 eV; (0/−2) at 4.42 eV. That puts (+5/+4) 4.55 eV, (+4/+3) 4.25 eV, (+3/+2) 3.86 eV, (+2/0) 1.67 eV and (0/−2) 1.02 eV below HSE06's conduction-band bottom.", "At a charge of +2, it has 6 O at 2.00 to 2.09 Å, where Li had 6 O at 2.06 to 2.29 Å, and lies 0.3 Å off the site. At a charge of +3, with one unpaired electron and 72% of the atoms' spin on one Rh, it has 6 O at 1.94 to 2.06 Å, where Li had 6 O at 2.06 to 2.29 Å, and lies 0.3 Å off the site. At a charge of 0, with two unpaired electrons and 82% of the atoms' spin on one Rh, it has 6 O at 2.28 Å, where Li had 6 O at 2.06 to 2.29 Å. At a charge of +5, with three unpaired electrons and 90% of the atoms' spin on three O and one Rh, it has 6 O at 1.90 to 1.97 Å, where Li had 6 O at 2.06 to 2.29 Å, and lies 0.3 Å off the site.", "The defect's own relaxation in DD-RSH-CAM gained 0.35 eV at +5, 0.30 eV at +4, 0.17 eV at +3, 0.10 eV at +2, 0.05 eV at +1, 0.05 eV at 0, 0.06 eV at −1 and 0.17 eV at −2.", "The following capture's numbers are only for information, and aren't settled, since one of its two states isn't counted as stable. At a charge of 0 the defect can capture a hole from the valence-band top, which frees 4.38 eV. The atoms then move, by 2.4 amu^½ Å in mass-weighted distance, and give 1.62 eV to phonons, so the emission peaks at 2.77 eV. Of that relaxation, 0.41 eV is the correction for the cell's size, mostly for the ions' polarisation beyond it. The motion and its forces are only those within the cell. By the forces that set off that motion, the phonons' mean energy is 58 meV, and so the Huang–Rhys factor is 28. That makes the band 0.72 eV wide at half its height in the cold, and 0.80 eV at 300 K. The two states' parabolas cross 1.2 eV up, which is the classical barrier to capture without light. Any error in DD-RSH-CAM's gap passes into these energies. This capture is at the level (+1/0), 4.38 eV above the valence-band top and 2.16 eV below the conduction-band bottom. That isn't among the levels above, since the state at a charge of +1 misses being stable by 0.01 eV where it comes nearest. In that state, with one unpaired electron and 80% of the atoms' spin on one Rh, it has 6 O at 2.07 to 2.34 Å, where Li had 6 O at 2.06 to 2.29 Å, and lies 0.3 Å off the site.", "Where Rh has a partly filled d or f shell, its levels are less sure, since its starting structures and spins come from semilocal functionals, and a hybrid too can misplace such a shell. At a charge of +5 the correction for the cell's size is 0.9 eV. It takes the charge as a point, and hasn't been tested here at so high a charge, so what rests on that state is less sure than usual. The search stops at a charge of +5, though the defect may have more electrons to lose. So a level may be missing where the Fermi level is low. Runs beyond it were made, but some didn't settle or moved atoms too far out for this cell.", "The search can miss holes that are trapped on separate anions, and the hybrid was given a further start for them only where its notes say so, on one choice of atoms. So a state with several holes may lie lower than any here, by some tenths of an eV or more, which would move or add levels on the valence band's side."]}, "run_times": ["HSE06 single point, with a search for lower states, in our DFT code, 2 runs (80 atoms): 184 to 482 s each on 8 vCPUs (AMD EPYC).", "HSE06 relaxation, with a search for lower states, in our DFT code, 10 runs (80 atoms): 239 to 3,137 s each on 8 vCPUs (AMD EPYC, Intel Xeon).", "HSE06 band edges of the host in our DFT code (10 atoms): 16 s on 16 vCPUs (AMD EPYC).", "HSE06 relaxation of the host's own cell in our DFT code (10 atoms): 72 s on 8 vCPUs (Intel Xeon).", "HSE06 band edges of the host in our DFT code (10 atoms): 183 s on 8 vCPUs (Intel Xeon).", "DD-RSH-CAM single point, with a search for lower states, in our DFT code, 2 runs (80 atoms): 613 to 6,772 s each on 8 vCPUs (AMD EPYC, Intel Xeon).", "DD-RSH-CAM relaxation, with a search for lower states, in our DFT code, 10 runs (80 atoms): 610 to 6,937 s each on 8 vCPUs (AMD EPYC, Intel Xeon).", "DD-RSH-CAM band edges of the host in our DFT code (10 atoms): 32 s on 16 vCPUs (AMD EPYC).", "DD-RSH-CAM relaxation of the host's own cell in our DFT code (10 atoms): 115 s on 8 vCPUs (AMD EPYC).", "DD-RSH-CAM band edges of the host in our DFT code (10 atoms): 120 s on 8 vCPUs (AMD EPYC).", "HSE06 single point of a reference in our DFT code, 2 runs (1 atoms): 10 to 18 s each on 8 vCPUs (AMD EPYC).", "r²SCAN single point, with a search for lower states, in our DFT code, 7 runs (80 atoms): 76 to 125 s each on 8 vCPUs (AMD EPYC, Intel Xeon).", "r²SCAN single point of a reference in our DFT code, 2 runs (1 atoms): 3 s each on 8 vCPUs (AMD EPYC).", "G₀W₀ of the host in our DFT code (10 atoms): 7 s on 16 vCPUs (AMD EPYC).", "G₀W₀ of a doped supercell in our DFT code (80 atoms): 53 s on 16 vCPUs (AMD EPYC)."]}